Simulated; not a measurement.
{"formula": "Ca3PbPo4", "space_group": "Pmmm", "property": "electric field gradients and quadrupole couplings", "method": {"name": "r²SCAN+rVV10", "program": "dft", "known_error": "In our tests on 74 crystals, 83 quadrupole couplings of various elements lay typically 10% from the measured ones, and within 25% four times in five, though small ones can be far off."}, "notes": ["The gradients are for atoms at rest. Vzz is the tensor's principal value of largest size. A coupling is the size of eQVzz/h, for the isotope's tabulated quadrupole moment Q (Stone, IAEA, INDC(NDS)-0833, 2021). A site's number counts its element's sites in the structure's order.", "Spin–orbit coupling is left out, which can move the gradients at and beside Pb and Po. In our tests it moved some heavy elements' by next to nothing, and Bi's in Bi₂Se₃ by over half.", "The remaining notes are on the crystal's structure and ground state.", "Nearly all the compounds of Po from which the hull is built are copies of like elements' compounds, so a missing competing phase is likelier than usual.", "The ground state's two gaps alone don't show whether spin–orbit coupling has inverted the bands.", "Without spin–orbit coupling, the gap in r²SCAN+rVV10 of a compound of Pb, Bi or Po can be far wider than the real one, as it is in PbTe and Bi₂Te₃.", "With spin–orbit coupling a gap in r²SCAN+rVV10 is usually too narrow, unless the bands are inverted, so it needn't be nearer the real one than the gap without."], "structure": {"cell": {"a": 4.622, "b": 6.535, "c": 9.269}, "sites": [["Ca", "1a", 0, 0, 0], ["Ca", "2t", 0.5, 0.5, 0.249], ["Pb", "1c", 0, 0, 0.5], ["Po", "1e", 0, 0.5, 0], ["Po", "1g", 0, 0.5, 0.5], ["Po", "2s", 0.5, 0, 0.2454]], "relaxed_in": "r²SCAN+rVV10", "starting_structure": "a guess, made by putting other elements into a structure that a learned potential had relaxed, and scaling its cell"}, "values": {"sites": {"Ca1": {"Vzz_1e21_V_per_m2": 0.064, "asymmetry": 0.38, "Vzz_axis": "along b (towards a neighbouring Po)", "isotope": "43Ca", "quadrupole_coupling_size_MHz": 0.063, "highest_NQR_line_MHz": 0.013}, "Ca2": {"Vzz_1e21_V_per_m2": -0.033, "asymmetry": 0.55, "Vzz_axis": "along b (towards a neighbouring Po)", "isotope": "43Ca", "quadrupole_coupling_size_MHz": 0.033, "highest_NQR_line_MHz": 0.007}, "Pb": {"Vzz_1e21_V_per_m2": -7.42, "asymmetry": 0.26}, "Po1": {"Vzz_1e21_V_per_m2": 1.11, "asymmetry": 0.16}, "Po2": {"Vzz_1e21_V_per_m2": 48.0, "asymmetry": 0.01}, "Po3": {"Vzz_1e21_V_per_m2": -20.9, "asymmetry": 0.22}}}, "ground_state": {"method": "r²SCAN+rVV10", "program": "dft", "energy_above_hull_meV_per_atom": 14, "magnetic_order": "none"}, "notes_on_the_results": {"notes": ["We haven't compared a gradient at Pb, Po1, Po2 and Po3 with measurement, so the known error doesn't cover it."]}, "run_times": {"this_property": ["r²SCAN+rVV10 single point with electric field gradients (8 atoms, 140 k-points): 38 s on 4 vCPUs (Intel Xeon)."]}}